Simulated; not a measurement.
{"formula": "Ba6ZnIn5", "space_group": "Cmmm", "property": "electric field gradients and quadrupole couplings", "method": {"name": "r²SCAN", "program": "dft", "known_error": "In our tests on 74 crystals, 83 quadrupole couplings of various elements lay typically 10% from the measured ones, and within 25% four times in five, though small ones can be far off."}, "notes": ["The gradients are for atoms at rest. Vzz is the tensor's principal value of largest size. A coupling is the size of eQVzz/h, for the isotope's tabulated quadrupole moment Q (Stone, IAEA, INDC(NDS)-0833, 2021). A site's number counts its element's sites in the structure's order.", "Spin–orbit coupling is left out, which can move the gradients at and beside In. In our tests it moved some heavy elements' by next to nothing, and Bi's in Bi₂Se₃ by over half."], "caution": "Some of these results are doubtful; see the notes after them.", "values": {"sites": {"Ba1": {"Vzz_1e21_V_per_m2": 1.35, "asymmetry": 0.73, "isotope": "137Ba", "quadrupole_coupling_size_MHz": 7.68, "highest_NQR_line_MHz": 4.16}, "Ba2": {"Vzz_1e21_V_per_m2": 2.98, "asymmetry": 0.74, "isotope": "137Ba", "quadrupole_coupling_size_MHz": 17.0, "highest_NQR_line_MHz": 9.23}, "Zn": {"Vzz_1e21_V_per_m2": null}, "In1": {"Vzz_1e21_V_per_m2": -6.42, "asymmetry": 0.22, "Vzz_axis": "along c", "isotope": "115In", "quadrupole_coupling_size_MHz": 120, "highest_NQR_line_MHz": 19.9}, "In2": {"Vzz_1e21_V_per_m2": 1.84, "asymmetry": 0.59, "Vzz_axis": "along c", "isotope": "115In", "quadrupole_coupling_size_MHz": 34.4, "highest_NQR_line_MHz": 5.57}, "In3": {"Vzz_1e21_V_per_m2": 0.55, "asymmetry": 0.33, "Vzz_axis": "along b", "isotope": "115In", "quadrupole_coupling_size_MHz": 10.2, "highest_NQR_line_MHz": 1.68}}}, "structure": {"cell": {"a": 5.979, "b": 17.969, "c": 8.511}, "sites": [["Ba", "4k", 0, 0, 0.2444], ["Ba", "8n", 0, 0.3364, 0.2487], ["Zn", "2b", 0.5, 0, 0], ["In", "2c", 0.5, 0, 0.5], ["In", "4i", 0, 0.1723, 0], ["In", "4j", 0, 0.1676, 0.5]], "relaxed_in": "r²SCAN", "starting_structure": "a calculated one from the Alexandria database"}, "ground_state": {"method": "r²SCAN", "program": "dft", "energy_above_hull_meV_per_atom": 59, "magnetic_order": "none"}, "notes_on_the_results": {"notes": ["In 10²¹ V/m², Vzz comes out as −0.11 (asymmetry 0.32) at Zn. That isn't given as a value, since it changes much with the k-points.", "At In3, a coarser mesh of k-points changes the gradient by 9%.", "By Löwdin's projections, In1's p orbital along the axis of Vzz holds 0.82 electrons, and the two across it 0.65 each on average; In2's p orbital along the axis of Vzz holds 0.66 electrons, and the two across it 0.71 each on average; In3's p orbital along the axis of Vzz holds 0.65 electrons, and the two across it 0.66 each on average. These counts move charge from anions to cations, so they compare only between sites with like neighbours, and to about 0.03 electron. In our tests an imbalance of under 0.2 electron followed the gradient poorly.", "At Ba1 and Ba2, a coarser mesh of k-points may change the gradient by up to a quarter, or by 0.04 × 10²¹ V/m² where it is small."]}, "run_times": {"this_property": ["r²SCAN single point with electric field gradients, 2 runs (12 atoms): 14 s (192 k-points) and 22 s (432 k-points) on 16 vCPUs (AMD EPYC).", "r²SCAN single point (12 atoms, 192 k-points): 18 s on 16 vCPUs (AMD EPYC).", "Together these used 14 vCPU-minutes."]}}